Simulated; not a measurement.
{"formula": "Ba2ZnSbS5", "space_group": "Cmc2_1", "property": "electric field gradients and quadrupole couplings", "method": {"name": "r²SCAN+rVV10", "program": "dft", "known_error": "In our tests on 74 crystals, 83 quadrupole couplings of various elements lay typically 10% from the measured ones, and within 25% four times in five, though small ones can be far off."}, "notes": ["The gradients are for atoms at rest. Vzz is the tensor's principal value of largest size. A coupling is the size of eQVzz/h, for the isotope's tabulated quadrupole moment Q (Stone, IAEA, INDC(NDS)-0833, 2021). A site's number counts its element's sites in the structure's order.", "Spin–orbit coupling is left out, which can move the gradients at and beside Sb. In our tests it moved some heavy elements' by next to nothing, and Bi's in Bi₂Se₃ by over half."], "caution": "Some of these results are doubtful; see the notes after them.", "values": {"sites": {"Ba1": {"Vzz_1e21_V_per_m2": -12.3, "asymmetry": 0.83, "isotope": "137Ba", "quadrupole_coupling_size_MHz": 70.1, "highest_NQR_line_MHz": 38.9}, "Ba2": {"Vzz_1e21_V_per_m2": 6.43, "asymmetry": 0.23, "isotope": "137Ba", "quadrupole_coupling_size_MHz": 36.7, "highest_NQR_line_MHz": 18.5}, "Zn": {"Vzz_1e21_V_per_m2": 7.25, "asymmetry": 0.37, "isotope": "67Zn", "quadrupole_coupling_size_MHz": 21.4, "highest_NQR_line_MHz": 6.25}, "Sb": {"Vzz_1e21_V_per_m2": -10.1, "asymmetry": 0.16, "Vzz_axis": "towards a neighbouring S", "isotope": "121Sb", "quadrupole_coupling_size_MHz": 133, "highest_NQR_line_MHz": 39.6}, "S1": {"Vzz_1e21_V_per_m2": -7.49, "asymmetry": 0.42, "isotope": "33S", "quadrupole_coupling_size_MHz": 12.6, "highest_NQR_line_MHz": 6.47}, "S2": {"Vzz_1e21_V_per_m2": 13.0, "asymmetry": 0.92, "isotope": "33S", "quadrupole_coupling_size_MHz": 21.8, "highest_NQR_line_MHz": 12.3}, "S3": {"Vzz_1e21_V_per_m2": 10.4, "asymmetry": 0.5, "isotope": "33S", "quadrupole_coupling_size_MHz": 17.5, "highest_NQR_line_MHz": 9.12}, "S4": {"Vzz_1e21_V_per_m2": 14.6, "asymmetry": 0.15, "isotope": "33S", "quadrupole_coupling_size_MHz": 24.5, "highest_NQR_line_MHz": 12.3}, "S5": {"Vzz_1e21_V_per_m2": 6.57, "asymmetry": 0.31, "isotope": "33S", "quadrupole_coupling_size_MHz": 11.0, "highest_NQR_line_MHz": 5.6}}}, "structure": {"cell": {"a": 4.092, "b": 18.042, "c": 12.346}, "sites": [["Ba", "4a", 0, 0.1079, 0], ["Ba", "4a", 0, 0.125, 0.3837], ["Zn", "4a", 0, 0.4393, 0.2451], ["Sb", "4a", 0, 0.214, 0.6714], ["S", "4a", 0, 0.0623, 0.6494], ["S", "4a", 0, 0.282, 0.033], ["S", "4a", 0, 0.3047, 0.3118], ["S", "4a", 0, 0.3518, 0.6894], ["S", "4a", 0, 0.5, 0.4053]], "relaxed_in": "r²SCAN+rVV10", "starting_structure": "a calculated one from the Alexandria database"}, "ground_state": {"method": "r²SCAN+rVV10", "program": "dft", "energy_above_hull_meV_per_atom": 85, "magnetic_order": "none"}, "notes_on_the_results": {"notes": ["By Löwdin's projections, Sb's p orbital along the axis of Vzz holds 0.80 electrons, and the two across it 0.76 each on average. These counts move charge from anions to cations, so they compare only between sites with like neighbours, and to about 0.03 electron. In our tests an imbalance of under 0.2 electron followed the gradient poorly.", "At Ba1, Ba2, Zn, S1, S2, S3, S4 and S5, a coarser mesh of k-points may change the gradient by up to a quarter, or by 0.04 × 10²¹ V/m² where it is small.", "Where the asymmetry is near 1, Vzz's sign and axis say little."]}, "run_times": {"this_property": ["r²SCAN+rVV10 single point with electric field gradients, 2 runs (18 atoms): 27 s (192 k-points) and 43 s (540 k-points) on 16 vCPUs (AMD EPYC).", "r²SCAN+rVV10 single point (18 atoms, 192 k-points): 41 s on 16 vCPUs (AMD EPYC).", "Together these used 30 vCPU-minutes."]}}